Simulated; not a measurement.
{"formula": "NaMnPO4", "space_group": "Pnma", "property": "phonon spectrum", "method": {"name": "harmonic phonons by finite displacements in r²SCAN+U", "program": "Our DFT code for the forces and phonopy 4.13 for the interpolation, with our own scripts for the force constants and sums", "known_error": "In our tests of r²SCAN, 11 of 136 crystals with a measured structure had an imaginary mode, and in 7 crystals whose lowest mode was at 20i to 73i cm⁻¹, VASP's lay within 9 cm⁻¹ of it."}, "notes": ["The force constants are from frozen waves at 8 distinct wavevectors, on a superlattice that is at least 10 Å across.", "The LO–TO splitting is from Born charges and ε∞ found by perturbation theory in our DFT code with PBEsol+U, on the crystal as relaxed in PBEsol+U, with a U of 3.9 eV on Mn, so the longitudinal modes and the highest frequency are less sure than the rest.", "The optical frequencies at Γ are without the shift of the longitudinal modes.", "The zone's boundary is listed only where a wave doubles the cell.", "The dispersion's lines are in the reciprocal axes of the conventional cell, and run from Γ up to the wave that doubles the primitive cell. A point with * is interpolated, which is least sure for the lowest branches, and can make a real mode imaginary. At ζ = 0 the longitudinal modes have their shift for that direction. A mode with * that lies below the lowest calculated one may be the interpolation's own error.", "A negative frequency is an imaginary one.", "Wavevectors q are in the reciprocal axes of the conventional cell.", "The remaining notes are on the crystal's structure and ground state.", "A real form can lie above another if it is made at high pressure or temperature. DFT can also misrank two forms, as r²SCAN puts rutile above anatase, and hcp Co above bcc.", "In our tests on oxides of divalent Mn or Ni, the gap in r²SCAN with a U was mostly too narrow, by up to 1.8 eV.", "r²SCAN+U can choose the wrong magnetic order, or give one to a crystal that really has none."], "caution": "Some of these results are doubtful; see the notes after them.", "values": {"has_imaginary_modes": true, "most_imaginary_frequency_cm-1": -23, "most_imaginary_at": "q = (0, 0, 1/2)", "highest_frequency_cm-1": 1136, "optical_frequencies_at_gamma_cm-1": [55, 57, 78, 84, 91, 96, 104, 104, 119, 133, 138, 146, 147, 151, 151, 159, 169, 175, 177, 178, 183, 191, 191, 195, 196, 198, 210, 210, 210, 221, 222, 232, 232, 235, 236, 253, 259, 261, 273, 280, 302, 310, 316, 317, 322, 418, 420, 421, 431, 442, 444, 445, 446, 547, 548, 549, 554, 562, 562, 563, 575, 591, 594, 607, 614, 927, 929, 929, 934, 958, 968, 987, 1015, 1019, 1032, 1054, 1054, 1069, 1081, 1105, 1106], "highest_longitudinal_frequency_at_gamma_cm-1": 1136, "frequencies_at_zone_boundary_cm-1": {"q = (0, 0, 1/2)": [-23, -23, 88, 88, 101, 101, 113, 113, 119, 119, 132, 132, 138, 138, 146, 146, 148, 148, 152, 152, 162, 162, 164, 164, 183, 183, 195, 195, 198, 198, 208, 208, 227, 227, 239, 239, 260, 260, 263, 263, 266, 266, 269, 269, 302, 302, 308, 308, 424, 424, 438, 438, 442, 442, 452, 452, 547, 547, 557, 557, 564, 564, 570, 570, 597, 597, 612, 612, 925, 925, 943, 943, 971, 971, 993, 993, 1047, 1047, 1073, 1073, 1077, 1077, 1125, 1125], "q = (1/2, 0, 1/2)": [16, 16, 91, 91, 95, 95, 114, 114, 121, 121, 123, 123, 127, 127, 136, 136, 149, 149, 153, 153, 158, 158, 174, 174, 177, 177, 187, 187, 211, 211, 224, 224, 228, 228, 239, 239, 256, 256, 262, 262, 265, 265, 268, 268, 302, 302, 309, 309, 426, 426, 436, 436, 442, 442, 456, 456, 542, 542, 559, 559, 564, 564, 570, 570, 599, 599, 611, 611, 929, 929, 934, 934, 980, 980, 986, 986, 1049, 1049, 1073, 1073, 1077, 1077, 1124, 1124], "q = (1/2, 0, 0)": [52, 52, 63, 63, 64, 64, 99, 99, 106, 106, 117, 117, 133, 133, 145, 145, 158, 158, 165, 165, 168, 168, 174, 174, 188, 188, 202, 202, 209, 209, 213, 213, 223, 223, 233, 233, 241, 241, 261, 261, 266, 266, 289, 289, 311, 311, 343, 343, 425, 425, 431, 431, 435, 435, 447, 447, 547, 547, 559, 559, 560, 560, 571, 571, 592, 592, 611, 611, 928, 928, 935, 935, 973, 973, 1017, 1017, 1030, 1030, 1059, 1059, 1095, 1095, 1108, 1108], "q = (0, 1/2, 0)": [66, 66, 77, 77, 86, 86, 100, 100, 110, 110, 129, 129, 143, 143, 149, 149, 160, 160, 167, 167, 177, 177, 185, 185, 188, 188, 203, 203, 207, 207, 209, 209, 215, 215, 233, 233, 238, 238, 242, 242, 263, 263, 280, 280, 313, 313, 338, 338, 420, 420, 429, 429, 436, 436, 450, 450, 548, 548, 554, 554, 559, 559, 562, 562, 608, 608, 616, 616, 928, 928, 932, 932, 963, 963, 1005, 1005, 1032, 1032, 1036, 1036, 1101, 1101, 1127, 1127], "q = (0, 1/2, 1/2)": [75, 75, 90, 90, 120, 120, 122, 122, 126, 126, 134, 134, 138, 138, 150, 150, 152, 152, 157, 157, 163, 163, 174, 174, 181, 181, 186, 186, 207, 207, 213, 213, 216, 216, 220, 220, 238, 238, 259, 259, 259, 259, 270, 270, 302, 302, 311, 311, 428, 428, 434, 434, 449, 449, 453, 453, 549, 549, 552, 552, 562, 562, 562, 562, 604, 604, 612, 612, 924, 924, 942, 942, 970, 970, 993, 993, 1054, 1054, 1064, 1064, 1085, 1085, 1116, 1116], "q = (1/2, 1/2, 0)": [80, 80, 80, 80, 91, 91, 91, 91, 114, 114, 114, 114, 150, 150, 150, 150, 171, 171, 171, 171, 183, 183, 183, 183, 193, 193, 193, 193, 210, 210, 210, 210, 223, 223, 223, 223, 227, 227, 227, 227, 282, 282, 282, 282, 317, 317, 317, 317, 426, 426, 426, 426, 445, 445, 445, 445, 551, 551, 551, 551, 560, 560, 560, 560, 611, 611, 611, 611, 931, 931, 931, 931, 988, 988, 988, 988, 1034, 1034, 1034, 1034, 1113, 1113, 1113, 1113], "q = (1/2, 1/2, 1/2)": [84, 84, 84, 84, 105, 105, 105, 105, 130, 130, 130, 130, 144, 144, 144, 144, 157, 157, 157, 157, 170, 170, 170, 170, 192, 192, 192, 192, 204, 204, 204, 204, 226, 226, 226, 226, 245, 245, 245, 245, 266, 266, 266, 266, 303, 303, 303, 303, 430, 430, 430, 430, 454, 454, 454, 454, 550, 550, 550, 550, 562, 562, 562, 562, 608, 608, 608, 608, 931, 931, 931, 931, 984, 984, 984, 984, 1055, 1055, 1055, 1055, 1104, 1104, 1104, 1104]}, "dispersion_cm-1": {"(ζ, 0, 0)": {"ζ = 0": [0, 0, 0, 55, 57, 84, 90, 91, 96, 104, 104, 133, 138, 140, 147, 147, 151, 151, 159, 175, 177, 178, 183, 191, 191, 191, 195, 196, 201, 210, 210, 210, 221, 222, 232, 234, 236, 253, 259, 260, 261, 273, 280, 302, 316, 317, 322, 354, 418, 419, 421, 431, 444, 445, 446, 446, 547, 549, 553, 554, 562, 563, 568, 575, 591, 594, 607, 614, 927, 929, 934, 936, 958, 987, 1015, 1019, 1025, 1032, 1054, 1069, 1081, 1104, 1105, 1106], "ζ = 1/4*": [31, 35, 56, 56, 62, 79, 83, 96, 98, 102, 114, 126, 134, 141, 144, 149, 150, 158, 159, 171, 172, 175, 176, 180, 191, 195, 198, 200, 204, 210, 215, 216, 220, 224, 224, 231, 236, 253, 259, 260, 261, 272, 281, 305, 306, 316, 330, 351, 423, 423, 423, 430, 439, 442, 446, 448, 547, 548, 556, 556, 561, 562, 568, 574, 591, 593, 608, 614, 927, 931, 931, 937, 962, 983, 1016, 1018, 1027, 1031, 1055, 1065, 1087, 1102, 1106, 1107], "ζ = 1/2": [52, 52, 63, 63, 64, 64, 99, 99, 106, 106, 117, 117, 133, 133, 145, 145, 158, 158, 165, 165, 168, 168, 174, 174, 188, 188, 202, 202, 209, 209, 213, 213, 223, 223, 233, 233, 241, 241, 261, 261, 266, 266, 289, 289, 311, 311, 343, 343, 425, 425, 431, 431, 435, 435, 447, 447, 547, 547, 559, 559, 560, 560, 571, 571, 592, 592, 611, 611, 928, 928, 935, 935, 973, 973, 1017, 1017, 1030, 1030, 1059, 1059, 1095, 1095, 1108, 1108]}, "(0, ζ, 0)": {"ζ = 0": [0, 0, 0, 57, 78, 84, 84, 91, 96, 104, 104, 119, 133, 138, 147, 150, 151, 151, 169, 169, 175, 177, 178, 183, 191, 195, 196, 196, 198, 210, 210, 210, 221, 222, 232, 232, 235, 253, 259, 261, 273, 280, 281, 302, 310, 317, 322, 345, 419, 419, 421, 431, 442, 444, 445, 446, 547, 548, 549, 554, 562, 562, 563, 575, 591, 607, 614, 621, 927, 929, 929, 934, 958, 968, 987, 1015, 1019, 1032, 1054, 1069, 1081, 1105, 1106, 1136], "ζ = 1/4*": [34, 42, 64, 74, 85, 87, 88, 104, 108, 111, 112, 124, 136, 138, 138, 143, 149, 162, 168, 170, 179, 179, 181, 182, 188, 191, 194, 196, 203, 204, 209, 216, 217, 228, 228, 234, 235, 252, 253, 260, 265, 268, 270, 299, 304, 321, 327, 344, 416, 423, 427, 428, 437, 441, 448, 449, 548, 549, 549, 556, 560, 562, 562, 565, 600, 610, 613, 620, 928, 929, 929, 934, 959, 966, 992, 1014, 1023, 1032, 1046, 1055, 1089, 1107, 1114, 1134], "ζ = 1/2": [66, 66, 77, 77, 86, 86, 100, 100, 110, 110, 129, 129, 143, 143, 149, 149, 160, 160, 167, 167, 177, 177, 185, 185, 188, 188, 203, 203, 207, 207, 209, 209, 215, 215, 233, 233, 238, 238, 242, 242, 263, 263, 280, 280, 313, 313, 338, 338, 420, 420, 429, 429, 436, 436, 450, 450, 548, 548, 554, 554, 559, 559, 562, 562, 608, 608, 616, 616, 928, 928, 932, 932, 963, 963, 1005, 1005, 1032, 1032, 1036, 1036, 1101, 1101, 1127, 1127]}, "(0, 0, ζ)": {"ζ = 0": [0, 0, 0, 55, 57, 78, 84, 96, 104, 104, 110, 119, 133, 138, 147, 147, 151, 151, 159, 169, 175, 177, 178, 183, 191, 191, 195, 198, 210, 210, 210, 221, 222, 223, 232, 235, 236, 253, 256, 259, 261, 273, 280, 302, 310, 316, 317, 356, 418, 419, 421, 431, 442, 445, 446, 449, 548, 549, 554, 559, 562, 562, 563, 582, 591, 594, 607, 614, 929, 929, 934, 935, 958, 968, 992, 1015, 1019, 1054, 1054, 1069, 1081, 1105, 1106, 1128], "ζ = 1/4*": [-11, 40, 60, 68, 86, 96, 100, 104, 105, 116, 119, 121, 125, 138, 146, 149, 151, 154, 157, 163, 169, 174, 174, 178, 182, 183, 190, 193, 200, 209, 215, 218, 226, 226, 232, 246, 248, 250, 250, 263, 263, 268, 272, 277, 309, 310, 315, 335, 421, 423, 432, 434, 442, 442, 450, 452, 546, 549, 553, 556, 560, 564, 567, 580, 592, 601, 601, 618, 926, 927, 937, 941, 964, 971, 990, 1011, 1033, 1046, 1060, 1071, 1079, 1095, 1113, 1129], "ζ = 5/12*": [-26, -10, 86, 87, 91, 107, 109, 112, 113, 121, 131, 132, 134, 140, 143, 145, 150, 154, 154, 157, 159, 159, 167, 168, 175, 189, 192, 193, 196, 202, 210, 211, 220, 235, 236, 242, 256, 257, 260, 262, 266, 267, 267, 273, 303, 305, 306, 314, 423, 424, 437, 439, 441, 443, 451, 453, 545, 548, 556, 557, 562, 565, 567, 574, 596, 598, 609, 615, 925, 925, 942, 943, 969, 972, 990, 998, 1044, 1047, 1069, 1073, 1077, 1083, 1122, 1127], "ζ = 1/2": [-23, -23, 88, 88, 101, 101, 113, 113, 119, 119, 132, 132, 138, 138, 146, 146, 148, 148, 152, 152, 162, 162, 164, 164, 183, 183, 195, 195, 198, 198, 208, 208, 227, 227, 239, 239, 260, 260, 263, 263, 266, 266, 269, 269, 302, 302, 308, 308, 424, 424, 438, 438, 442, 442, 452, 452, 547, 547, 557, 557, 564, 564, 570, 570, 597, 597, 612, 612, 925, 925, 943, 943, 971, 971, 993, 993, 1047, 1047, 1073, 1073, 1077, 1077, 1125, 1125]}}, "density_of_states": {"bin_width_cm-1": 100, "percent_of_modes": [7, 26, 19, 5, 10, 10, 4, 0, 0, 9, 7, 3], "percent_imaginary": 0.1}, "mean_frequency_cm-1": null, "zero_point_energy_meV_per_atom": null, "vibrational_entropy_J_per_K_mol_atoms": null, "isochoric_heat_capacity_J_per_K_mol_atoms": null}, "structure": {"cell": {"a": 9.11, "b": 6.889, "c": 5.097}, "sites": [["Na", "4c", 0.1484, 0.25, 0.4748], ["Mn", "4a", 0, 0, 0], ["P", "4c", 0.3235, 0.25, 0.973], ["O", "4c", 0.1522, 0.25, 0.9582], ["O", "4c", 0.3789, 0.25, 0.2605], ["O", "8d", 0.1214, 0.5679, 0.3317]], "relaxed_in": "r²SCAN+U (U = 1.7 eV on Mn)", "starting_structure": "a measured one from the Crystallography Open Database"}, "ground_state": {"method": "r²SCAN+U", "program": "our DFT code", "energy_above_hull_meV_per_atom": 9, "magnetic_order": "antiferromagnetic"}, "notes_on_the_results": {"notes": ["There are imaginary modes at 1 of the 8 wavevectors that were calculated. The lowest calculated mode is 23i cm⁻¹ at q = (0, 0, 1/2). It has 59% of its kinetic energy on Mn, 22% on O and 14% on Na. Mn moves furthest. So the crystal would probably distort at 0 K, unless zero-point motion prevents it. Heat can make such a structure stable, which harmonic phonons can't show.", "The sums over the modes don't count as values, since they need every mode to be real. With every imaginary mode taken as a real one of the same size, the sums over the zone give a mean frequency of 423 cm⁻¹, a zero-point energy of 78.7 meV per atom, and at 298 K an entropy of 19.8 and a heat capacity of 17.7 J/(K·mol of atoms). The lowest gap in the spectrum runs from 356 to 416 cm⁻¹.", "The forces are those of its calculated antiferromagnetic order at 0 K.", "The remaining notes are on the crystal's structure and ground state.", "The crystal lies 9 meV per atom above another structure of this formula, one from the Materials Project in space group Pnma too but with its atoms arranged differently."]}, "run_times": {"this_property": ["Our DFT code, r²SCAN+U single point, 113 runs (spin-polarised): from 12 s (28 atoms, 32 k-points) to 43 s (56 atoms, 16 k-points) on 16 vCPUs (AMD EPYC), summing to 54 min.", "Our DFT code, PBEsol+U single point (28 atoms, 36 k-points, spin-polarised): 19 s on 4 vCPUs (AMD EPYC).", "Our DFT code, PBEsol+U single point (28 atoms, 120 k-points, spin-polarised): 17 s on 16 vCPUs (AMD EPYC).", "Our DFT code, PBEsol+U relaxation (28 atoms, 36 k-points, spin-polarised, 5 steps): 13 s on 16 vCPUs (AMD EPYC).", "Our DFT code, PBEsol+U single point with band energies, 2 runs (28 atoms, 120 k-points, spin-polarised): 21 s (bands at 25 k-points) and 28 s (bands at 75 k-points) on 16 vCPUs (AMD EPYC).", "Our DFT code, PBEsol+U DFPT permittivity and Born charges with their ground state (28 atoms, 36 k-points, further k-points of its own for the field's response, spin-polarised): 88 s on 16 vCPUs (AMD EPYC).", "phonopy, phonon spectrum and thermal properties from given force constants (28 atoms): 8 s on 4 vCPUs (AMD EPYC).", "phonopy, phonon density of states from given force constants (28 atoms): 4 s on 4 vCPUs (AMD EPYC).", "phonopy, phonon dispersion from given force constants (28 atoms): 2 s on 4 vCPUs (AMD EPYC).", "Together these used 15 vCPU-hours."]}}